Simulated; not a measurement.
{"formula": "K5RhO4F2", "space_group": "Amm2", "property": "band gap", "method": {"name": "HSE06, without phonons or spin–orbit coupling, but for the values that name the coupling", "program": "dft", "known_error": "In our tests on 13 compounds of Ru, Rh or Os without moments, to which it gave under 2.3 eV, HSE06's gap was always wider than the measured one, by 0.35 eV on average."}, "notes": ["If this gap lies between the filled and the empty d levels of Rh, excitations within that shell can absorb light far below it.", "HSE06's band edges were sought on its k-mesh, at points where the ground state's bands lie at or near their edges, and where its own levels pointed to a narrower gap. So a place that symmetry doesn't fix is usually taken from those bands, and is only rough.", "Coordinates of k are in the reciprocal axes of the conventional cell."], "values": {"band_gap_eV": 2.58, "gap_type": "indirect", "valence_top_at": "near k = (0.5, 0, 0.34)", "conduction_bottom_at": "near k = (0, 0, 0.29)", "least_direct_gap_eV": 2.64, "least_direct_gap_at": "near k = (0, 0, 0.29)", "band_gap_with_spin_orbit_eV": 2.58}, "structure": {"cell": {"a": 7.75, "b": 9.436, "c": 6.322}, "sites": [["K", "2a", 0, 0, 0], ["K", "8f", 0.2602, 0.1904, 0.4909], ["Rh", "2b", 0.5, 0, -0.0015], ["O", "4c", 0.3051, 0, 0.1601], ["O", "4e", 0.5, 0.1472, 0.804], ["F", "4d", 0, 0.2179, 0.7486]], "relaxed_in": "r²SCAN", "starting_structure": "a calculated one from the Alexandria database"}, "ground_state": {"method": "r²SCAN", "program": "dft", "energy_above_hull_meV_per_atom": 65, "band_gap_eV": 1.19, "magnetic_order": "none"}, "notes_on_the_results": {"notes": ["Spin–orbit coupling doesn't change the gap in r²SCAN on this structure, and so is taken not to change HSE06's."]}, "run_times": {"this_property": ["HSE06 single point with band energies (12 atoms, 84 k-points, bands at 6 k-points): 35 s on 16 vCPUs (Intel Xeon).", "r²SCAN+SOC single point with band energies (12 atoms, 48 k-points, with a search for the band edges over many further k-points): 32 s on 16 vCPUs (Intel Xeon).", "Together these used 18 vCPU-minutes.", "Of these, the runs added for a study of the band edges with spin–orbit coupling (methods run: r²SCAN+SOC) used 8.5 vCPU-minutes.", "A calculation may also rest on runs that weren't added for it."]}}